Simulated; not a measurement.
{"property": "binding of a point defect to a dislocation", "host": "GaP", "host_structure": "zinc-blende", "dislocation": "perfect screw dislocation", "burgers_vector": "1/2⟨110⟩, 3.86 Å long", "line": "⟨110⟩", "form": "glide set, reconstructed with a double period, which in r²SCAN lies 0.04 eV/Å above the lowest form found", "defect": "Ga in place of P", "series": ["Substitutes for P, and its vacancy, at the perfect screw dislocation (glide set) in GaP, by defect", "Ga in place of P at the dislocations of GaP, by dislocation"], "definition": "The defect's energy in the perfect crystal less that at its best place found at the core, each over the same cell without it, so that a positive value means attraction. The defect is defined by the atoms added and removed, and may take any shape. The main value has the Fermi level at the middle of each method's own gap, and on each side the charge that HSE06 makes stable there, among those found. The cores' own bands keep their filling.", "cell": "A periodic cell of 576 atoms, 15.4 Å long along the line, has two straight dislocations of opposite sign. Each lies 19 Å from the nearest other, and the cell was strained to cancel its mean stress, except along the line. They were begun undissociated, and the cell is too small for widely split partials. One dislocation takes the defect.", "method": "Plane-wave PAW DFT in our DFT code, at 0 K, with no vibrations or spin–orbit coupling. Every run has a cutoff of 330 eV (the middle of its fade, and below the program's default for many elements) and Gaussian smearing of 0.01 eV. r²SCAN relaxed the structures, at its own lattice. The values in HSE06 and a dielectric-dependent r²SCAN hybrid (10.7% exact exchange, which is 1/ε∞ in r²SCAN) are single points on those. Each supercell's energy follows our DFT code's search for lower electronic states, magnetic ones included. The reference is a perfect supercell of 576 atoms with the same length along the line. Forces are under 0.02 eV/Å, at the k-point (¼, ¼, ¼). Charged cells have Kumagai and Oba's correction, with r²SCAN's static permittivity (a mean of 11.4), and the two cells are aligned by the potential at the atoms farthest from the cores. A charge counts only where our own test finds its carriers bound to the defect, and not spread through the cell or along a core. A carrier that only a hybrid's own relaxation would trap is missed.", "search": "At the core the learned potential PET-MAD made 63 relaxations, from unlike sites and from random leaps. At each charge of the main search another learned potential relaxed 43 starts. DFT relaxed 24 structures: the lowest of those and some sites picked for their strain or bonding, and at other charges its own lowest and some with a bond opened. The perfect crystal was searched likewise, with 15 in DFT.", "known_errors": "This kind of calculation missed its small check against measurements. In Si, r²SCAN binds neutral O 44% and neutral B 90% more strongly than measured, and neutral Au 53% more weakly, though measurements average over sites. A weaker check of sites, mostly against images of nitride alloys, passed with 9 of 10: in eight cases in GaN, AlN and diamond (four from one experiment) r²SCAN puts the solute on the observed side of the core, as its size alone would, and in GaN it picks the dislocation that gathers more Al, but not the one that gathers more Mg. Binding energies in other hosts, and the charge levels, are unchecked. In 15 repeats, a cell with 1.8 times the atoms changed r²SCAN's binding by 0.025 eV (3%) on average, and by up to 0.08 eV (20%) for a charged dopant in GaAs. In 5, a longer line changed it by 0.016 eV (1%) on average. In 29 random cases, two searches from different seeds, one twice as wide and neither with exchanges of atoms, gave main values within 0.05 eV in 25. For a vacancy and an interstitial in SiC they differed by 0.6 and 0.7 eV (19 and 66%). In 6 cases the energy at some charge differed by over 0.1 eV, so the other charges and the levels are less sure. On 67 bindings in 14 semiconductors, r²SCAN in VASP differed by 0.024 eV (2%) on average, and at most by 0.18 eV (43%), for Cu in InP. That leaves out five in which VASP ended in another spin state, and those in which it gave no value. In 58 tests of r²SCAN, PBEsol and RPBE on small cells, these settings gave forces within 0.5% of those at 600 eV with the default cores.", "charge": {"at_the_core": 0, "in_the_perfect_crystal": -1}, "binding_energy_eV": {"r²SCAN": 1.49, "HSE06": 1.75, "dielectric-dependent r²SCAN hybrid": 1.58}, "agreement": "All find attraction. They span 0.26 eV, or 16% of their mean size.", "by_charge": {"+2": {"r²SCAN at the core": "1 P + 2 Ga at 2.33–2.69 Å, 0.0 μB, but not stable while the clean core is neutral, so the core itself may hold these carriers", "r²SCAN in the perfect crystal": "4 Ga at 2.39–2.72 Å, 0.0 μB, and metastable, as freeing carriers to a band gains 0.25 eV"}, "+1": {"r²SCAN at the core": "1 P + 3 Ga at 2.36–2.76 Å, 1.0 μB, but not stable while the clean core is neutral, so the core itself may hold these carriers", "r²SCAN in the perfect crystal": "4 Ga at 2.51–2.52 Å, 3.0 μB"}, "0": {"r²SCAN at the core": "1 P + 3 Ga at 2.38–2.64 Å, 0.0 μB", "r²SCAN in the perfect crystal": "4 Ga at 2.35–2.57 Å, 0.0 μB", "binding_eV": {"r²SCAN": 1.95, "HSE06": 2.13}}, "−1": {"r²SCAN at the core": "3 Ga + 1 P at 2.37–2.49 Å, 1.0 μB", "r²SCAN in the perfect crystal": "4 Ga at 2.36–2.50 Å, 1.0 μB", "binding_eV": {"r²SCAN": 1.59, "HSE06": 1.68}}, "−2": {"r²SCAN at the core": "3 Ga + 1 P at 2.34–2.43 Å, 0.0 μB", "r²SCAN in the perfect crystal": "4 Ga at 2.33–2.34 Å, 0.0 μB", "binding_eV": {"r²SCAN": 1.37, "HSE06": 1.43}}}, "charge_levels": {"about": "Transitions between the charges that count, in eV above the perfect crystal's valence edge, so with no shallow, hydrogen-like ones. HSE06 has only the charges that r²SCAN makes stable, or nearly so, in or near its gap, at the core or in the crystal. The core's are given only within the window in which the clean core stays neutral, as judged by the clean array's bands and by opening a bond to trap two carriers. Here it's narrowed by a deeper trap, which separate runs found by relaxing a guest's charged form without the guest.", "r²SCAN": {"crystal's_gap": 1.85, "in_the_perfect_crystal": {"+1/0": 0.35, "0/−1": 0.47, "−1/−2": 0.95}, "window": [0.16, 1.29], "at_the_core": {"0/−1": 0.83, "−1/−2": 1.17}, "binding_eV_with_the_Fermi_level_at_the_window's_ends": [1.76, 1.37]}, "HSE06": {"crystal's_gap": 2.23, "in_the_perfect_crystal": {"+1/0": 0.59, "0/−1": 0.73, "−1/−2": 1.22}, "window": [0.4, 1.68], "at_the_core": {"0/−1": 1.18, "−1/−2": 1.47}, "binding_eV_with_the_Fermi_level_at_the_window's_ends": [1.94, 1.43]}}, "by_place": {"about": "r²SCAN's binding at each unlike place that it relaxed, with the charge 0 there and in the perfect crystal.", "columns": ["x from the core's middle (Å)", "y", "the clean site's volume (% over the crystal's)", "nearest atoms", "binding (eV)"], "rows": [[0.6, -0.4, 1.3, "1 P + 3 Ga at 2.38–2.64 Å", 1.95], [0.6, -0.4, 1.1, "1 P + 3 Ga at 2.38–2.66 Å", 1.87], [-0.9, 2.9, 4.9, "4 Ga at 2.46–2.52 Å", 1.05], [3.9, -0.1, -4.0, "4 Ga at 2.32–2.57 Å", 0.54], [-9.6, -9.6, 0.1, "4 Ga at 2.35–2.56 Å", 0.1, "between the dislocations"]]}, "structures_in_r²SCAN": {"about": "Of the main states. Atoms are given in Å from the guest, with z along the line, and at the core y normal to {111}. The crystal's nearest neighbours are 2.36 Å apart. A Löwdin charge depends on its basis, and suits only a comparison of the two places.", "clean_core": {"period_ang": 7.71, "in_7.71_ang_of_line": {"rings_of_3_4_5_or_7_atoms": {"5": 4, "7": 8}, "atoms_without_their_four_usual_neighbours": {"Ga bonded to 1 Ga and 3 P": 2, "P bonded to 3 Ga and 1 P": 2}}, "shortest_and_longest_bonds_ang": {"Ga–P": [2.3, 2.52], "P–P": [2.3, 2.3], "Ga–Ga": [2.62, 2.62]}, "least_and_greatest_bond_angle_deg": [91, 127]}, "at_the_core": {"ang_from_the_core's_middle": 0.7, "clean_site's_Voronoi_volume_percent_over_the_crystal's": 1.3, "clean_site's_neighbours": {"Ga": 3, "P": 1}, "electron's_potential_energy_at_the_clean_site_over_the_far_atoms'_eV": -0.54, "nearest_atoms": "1 P + 3 Ga at 2.38–2.64 Å", "ang_off_its_site": 0.24, "host_atoms_that_moved_over_0.3_bonds": 0, "Lowdin_charge_e": 0.05, "moment_added_to_the_cell_muB": 0.0, "atoms": ["Ga 0.00 0.00 0.00", "P -0.08 0.08 -2.37", "Ga -0.20 -2.31 0.54", "Ga 1.81 1.17 1.45", "Ga -1.41 1.26 1.85", "P 3.03 0.12 -0.54", "Ga 2.04 0.99 -2.48", "P 0.98 -3.14 -1.29", "P -3.55 0.28 1.30", "P -1.50 3.42 0.73", "P -2.44 -2.93 -0.01", "Ga -0.16 -2.17 -3.17", "Ga 3.14 -2.24 -0.96", "P 0.91 -2.90 2.61", "Ga -1.64 1.23 -3.63", "P 1.87 3.32 -1.86"]}, "in_the_perfect_crystal": {"nearest_atoms": "4 Ga at 2.36–2.50 Å", "ang_off_its_site": 0.07, "host_atoms_that_moved_over_0.3_bonds": 0, "Lowdin_charge_e": -0.25, "moment_added_to_the_cell_muB": 1.0, "guest's_Hirshfeld_moment_muB": 0.23, "charge_correction_eV": 0.07, "atoms": ["Ga 0.00 0.00 0.00", "Ga 2.20 0.84 -0.11", "Ga -0.07 -2.36 -0.12", "Ga -1.20 0.85 1.85", "Ga -1.19 0.83 -2.04", "P 1.06 -3.14 1.84", "P -0.06 0.04 3.79", "P 3.32 0.04 1.85", "P 2.24 3.21 -0.05", "P 3.36 0.03 -2.00", "P -0.02 0.01 -3.91", "P -2.28 -3.18 -0.06", "P 1.09 -3.18 -2.01", "P -3.42 0.03 1.91", "P -1.17 3.21 1.91", "P -1.14 3.19 -1.97", "P -3.40 0.01 -1.97"]}}, "run_times": ["r²SCAN relaxation of the host alone in the dipole's cell, with a search for lower electronic states, in our DFT code (576 atoms): 46 s on one H200.", "a search of a defect's sites and shapes, with the learned potential PET-MAD, 2 runs (576 atoms): 183 to 350 s each on 16 vCPUs (AMD EPYC 9755, Intel Xeon).", "r²SCAN relaxation of the defect in the dipole's cell, with a search for lower electronic states, in our DFT code, 24 runs (576 atoms): 42 to 101 s each on one H100.", "relaxations with a learned potential, and not DFT, 10 runs (576 atoms): 5 to 12 s each on one shared H100.", "HSE06 single point of the defect in the dipole's cell, with a search for lower electronic states, in our DFT code, 5 runs (576 atoms): 87 to 106 s each on one H100.", "HSE06 single point of the host alone in the dipole's cell, with a search for lower electronic states, in our DFT code (576 atoms): 79 s on one H200.", "r²SCAN relaxation of carriers that the clean core traps, in the dipole's cell, with a search for lower electronic states, in our DFT code, 4 runs (576 atoms): 43 to 82 s each on one H200.", "HSE06 single point of carriers that the clean core traps, in the dipole's cell, with a search for lower electronic states, in our DFT code (576 atoms): 101 s on one H100.", "HSE06 single point of carriers that the clean core traps, in the dipole's cell, with a search for lower electronic states, in our DFT code, 2 runs (576 atoms): 78 to 92 s each on one H200.", "dielectric-dependent r²SCAN hybrid single point of the defect in the dipole's cell, with a search for lower electronic states, in our DFT code (576 atoms): 118 s on one H100.", "dielectric-dependent r²SCAN hybrid single point of the host alone in the dipole's cell, with a search for lower electronic states, in our DFT code (576 atoms): 114 s on one H200.", "r²SCAN relaxation of the host alone in the perfect supercell, with a search for lower electronic states, in our DFT code (576 atoms): 35 s on one H200.", "r²SCAN relaxation of the defect in the perfect supercell, with a search for lower electronic states, in our DFT code, 15 runs (576 atoms): 43 to 375 s each on one H100.", "HSE06 single point of the defect in the perfect supercell, with a search for lower electronic states, in our DFT code, 5 runs (576 atoms): 95 to 954 s each on one H100.", "HSE06 single point of the host alone in the perfect supercell, with a search for lower electronic states, in our DFT code (576 atoms): 79 s on one H200.", "dielectric-dependent r²SCAN hybrid single point of the defect in the perfect supercell, with a search for lower electronic states, in our DFT code (576 atoms): 128 s on one H100.", "dielectric-dependent r²SCAN hybrid single point of the host alone in the perfect supercell, with a search for lower electronic states, in our DFT code (576 atoms): 112 s on one H200."]}